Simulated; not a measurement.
{"formula": "La5Ga2", "space_group": "Ibam", "property": "phonon-limited electrical resistivity", "method": {"name": "An attempt at harmonic phonons and their coupling to the electrons by linear response in r²SCAN, without spin–orbit coupling", "program": "dft", "known_error": "In our tests, several metals that have been made had an imaginary phonon in PBEsol, and of the 48 that didn't, three had one in r²SCAN."}, "values": {"resistivity_300K_microohm_cm": null}, "structure": {"cell": {"a": 8.146, "b": 15.286, "c": 6.831}, "sites": [["La", "4a", 0, 0, 0.25], ["La", "8g", 0, 0.2426, 0.25], ["La", "8j", 0.1573, 0.4235, 0], ["Ga", "8j", 0.2349, 0.6248, 0]], "relaxed_in": "r²SCAN", "starting_structure": "a calculated one from the Alexandria database"}, "ground_state": {"method": "r²SCAN", "program": "dft", "energy_above_hull_meV_per_atom": 40, "magnetic_order": "none"}, "notes_on_the_results": {"notes": ["No value is given. In r²SCAN it has an imaginary harmonic phonon, of 3.5i meV at Γ. The crystal may distort, or be held by its atoms' own motion, or the functional may be wrong. A mode this small can also come from too few k-points. In that phonon, La has 96% of the atoms' mean square displacement. That displacement is 87% along a and 13% along c. Of the mean square motion between La and its nearest neighbours (La and Ga), 27% is along the bonds and the rest across them."]}, "run_times": {"this_property": ["r²SCAN single point (14 atoms, 24 k-points): 14 s on 4 vCPUs (Intel Xeon).", "r²SCAN single point (14 atoms, 240 k-points): 23 s on 16 vCPUs (Intel Xeon).", "r²SCAN relaxation (14 atoms, 96 k-points, 2 steps): 12 s on 16 vCPUs (Intel Xeon).", "r²SCAN DFPT electron–phonon coupling with its ground state, Boltzmann resistivity and Eliashberg equations, stopped early after an imaginary phonon (14 atoms, 72 k-points, 9-point q-mesh): 13 min on 60 vCPUs (Intel Xeon).", "Together these used 13 vCPU-hours."]}}